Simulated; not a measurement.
{"property": "capture of carriers at a defect's level", "host": "monoclinic HfO₂", "formula": "HfO2", "space_group": "P2_1/c", "defect": "Si on a site of Hf next to an interstitial O", "symbol": "Si_Hf–O_i", "level": "(-2/-3)", "series": ["Capture at the levels of Si_Hf–O_i in monoclinic HfO₂", "Capture at the (-2/-3) level of Si_Hf in monoclinic HfO₂, alone and with a neighbouring defect", "Capture at the (-2/-3) level of O_i in monoclinic HfO₂, alone and with a neighbouring defect"], "method": "Every value is calculated by DFT, and not measured, in our plane-wave PAW DFT code. Each is under its method's name: the screened hybrid HSE06; DD-r²SCAN, which is r²SCAN with a share of 1/ε∞ = 0.22 of unscreened exact exchange; the middle-range hybrid HISS; or plain r²SCAN, whose gap is too narrow. The cell has 144 sites, on r²SCAN's lattice, with one mean-value k-point and smooth cutoffs centred on 510 eV (HSE06 and HISS) and 540 eV (DD-r²SCAN and r²SCAN). Each charge's start came from a search of many sites, shapes and spins in r²SCAN and HSE06, on an earlier build. HSE06 relaxed those starts. To find two states that a downhill path joins, one charge's structure is then given the other charge and relaxed. Each method relaxed both states at those spins, and followed each along the line through the minima, with closed shells kept unpolarised. Lower electronic states were searched for at both minima's structures, and not at the other points. The points take a looser SCF tolerance than the default, which moved a test's energy by under 0.2 meV. Where the carrier leaves its orbital on the defect, the difference of the two curves is extended as a straight line. Levels have Kumagai and Oba's correction (Phys. Rev. B 89, 195205), and count from that method's own band edges. The ions beyond the cell are added, as a second vibration that a point charge displaces, to the relaxation energies, Huang–Rhys factors, light, barriers and cross-sections. Cross-sections follow Alkauskas, Yan and Van de Walle (Phys. Rev. B 90, 075202), on each method's anharmonic curves. All take HSE06's electron–phonon coupling with the bands within 26 meV of the edge, uncorrected for the cell's charge, and a point charge's Sommerfeld factor at HSE06's harmonic mean mass. That analysis is by our own code. There is no spin–orbit coupling, dispersion term, vibrational entropy or narrowing of the gap by vibrations.", "lab_check": {"result": "This kind missed most of the marks that were set before it was compared with measurements. Only its levels passed. The figures are HSE06's, mostly for Si, Ge and GaN, and no gate oxide or silicon nitride was checked.", "levels": "Passed in HSE06 and DD-r²SCAN, and missed in the other two. 55 of 57 were found, and missed by 0.13 eV on average (10% of the gap), and by up to 0.67. DD-r²SCAN's missed by 0.13, HISS's by 0.18 and r²SCAN's by 0.28. Differences within a host missed by 0.14 eV, which is 90% of their mean size, though those over 0.2 eV had the right sign in 93% of pairs. The only three in oxides (Ga₂O₃ and ZnO) were all about 0.4 eV too shallow (34 to 71% of their depth). HSE06's gaps of GaN and AlN are 8% too narrow, and the other hybrids' 5 to 16% too wide. Oxides' gaps may be further off.", "relaxation_energies": "Missed. 20 were too large by 0.17 eV on average (53% of the measured mean), as an offset and not a factor, and the other hybrids' were larger still. In GaN about 0.07 eV of that comes from how the measured ones are defined. Changes within a host were good to 28%, and those over 0.1 eV had the right sign in 96% of pairs. Ten phonon energies were 37% too low, largely as they leave out the ions beyond the cell.", "light": "Missed. All 16 energies were too low, by 0.45 eV on average (17%; DD-r²SCAN's missed by 12% and HISS's by 11%) and by up to 1.3 in ZnO, though changes over 0.2 eV within a host all had the right sign. Ten widths in GaN were within 11% on average, but their order was unreliable.", "cross_sections": "Missed badly. 30 of 44 got a value. The 16 that release under three times their relaxation energy were off by a median factor of 10, and by up to 10⁵. The other 14 were off by a median factor of about 6,000, and by up to 10¹⁰ or more, nearly all too low, as were all 7 at attractive centres.", "barriers": "Missed. The cross-sections' own had a value for only 11, which missed by 0.02 eV on average, or as much as their size. Of the 16 classical barriers on the curves, 8 were under 0.1 eV, and the rest were 0.12 to 2.3 eV. So a high barrier or a small cross-section here doesn't show that the real capture is slow."}, "known_error": "A random sample, of 69 levels of 25 defects, was repeated in HSE06 in a cell about twice as large, at one k-point. In gaps over 2 eV the levels moved by 0.3% of the gap on average, the relaxation energies by 1.5% of their mean and the barriers by 5% of theirs. In narrower gaps those were 1.3%, 7% and 27%, the last mostly in a few cases. Cross-sections typically moved under twofold, but at worst by over 10⁵ (in Ge). By the later, fuller set of those repeats, about one in nine distances between the minima, and one in seven Huang–Rhys factors, moved by 10% or more. Searching 26 crossings in all coordinates changed their barriers by about 20% of their mean, and lowered 5 by over 0.1 eV. In a small cell, VASP's HSE06 repeated 172 sums of the two relaxation energies to 0.3% of their mean in the wider gaps, and to 0.5% in the narrower. In one more it ended in another electronic state, and was 55% higher. A barrier that rests on an extended curve is rough. Searching 61 defects again, with three times the random moves, found a lower state at 7 of their 183 stable charges (4%).", "definitions": "Q is the mass-weighted distance along the straight line from the higher charge's minimum (x = 0) to the lower's (x = 1). A charge's relaxation energy is its energy at the other's structure above its own minimum. Its phonon energy is from the cell's curvature along Q about that minimum, and its Huang–Rhys factor counts the phonons in its relaxation. A barrier on the curves is the least classical energy at which the two states meet, with the carrier at its band's edge. Tunnelling or a crossing off the line can make a real activation energy far lower, and a repulsive centre's field adds to it. Marcus's is (released − λ)²/4λ, for the mean relaxation energy λ, where the two are within twofold. A capture is inverted if it releases more than the final charge's relaxation energy. Light's energies are vertical ones, between the level and that band's edge. They're given where they lie in the gap and both charges keep the carrier on the defect, and don't show that it glows. A width is at half height, for a Gaussian. It takes one vibration along the line for all those in the cell, and so is narrower than they would give wherever soft and stiff ones both take part. A cross-section is for direct capture by many phonons alone, into one final structure, and is the coefficient over √(3kT/m), with the density-of-states mass. It leaves out capture through excited or hydrogen-like states, other vibrations, Auger capture and light, so a real one can be far larger. The carrier is taken to be in its band, though many oxides trap holes by themselves. A host's atom between the sites, with an empty site beside it, has sometimes just swung aside by about 1 Å, with its bonds whole. A small v is a vacancy.", "notes_with_values_in_HSE06_unless_they_name_another_method": ["In this host HSE06 traps a hole with no defect, about 0.11 eV from its band's edge. So a defect binds one only by as much as its level is deeper than that.", "Some of these results are doubtful; see the notes after them."], "band_gap_eV": {"HSE06": 5.72, "DD-r²SCAN": 6.58, "HISS": 6.58, "r²SCAN": 4.59}, "level_above_valence_band_eV": {"HSE06": 5.44, "DD-r²SCAN": 5.87, "HISS": 6.12, "r²SCAN": 4.61}, "distance_between_the_minima_u½Å": {"HSE06": 6.28, "DD-r²SCAN": 6.53, "HISS": 6.36, "r²SCAN": 6.14}, "longest_move_of_an_atom_Å": {"HSE06": 0.68, "DD-r²SCAN": 0.71, "HISS": 0.72, "r²SCAN": 0.66}, "part_of_each_relaxation_energy_from_ions_beyond_the_cell_eV": 0.28, "states": [{"charge": -2, "net_spin_μB": 0, "structure_in_HSE06": "One O lies between the sites, with 3 Hf at 2.03 to 2.33 Å and 4 O at 2.42 to 2.63 Å. One O lies between the sites, with 4 Hf at 2.18 to 2.24 Å and 6 O at 2.42 to 2.68 Å. One Si lies 0.62 Å from a 7-fold site of Hf, with 4 O at 1.63 to 1.68 Å. A 3-fold site of O is empty, 1.26 Å from the O, 1.20 Å from the O and 5.02 Å from the Si.", "relaxation_energy_eV": {"HSE06": 2.58, "DD-r²SCAN": 2.73, "HISS": 2.84, "r²SCAN": 2.42}, "phonon_energy_meV": {"HSE06": 47, "DD-r²SCAN": 48, "HISS": 50, "r²SCAN": 46}, "Huang_Rhys_factor": {"HSE06": 53.0, "DD-r²SCAN": 54.0, "HISS": 55.0, "r²SCAN": 50.0}}, {"charge": -3, "net_spin_μB": 1, "structure_in_HSE06": "One O lies between the sites, with 3 Hf at 2.06 to 2.21 Å and 5 O at 2.37 to 2.61 Å. One O lies between the sites, with 4 Hf at 2.12 to 2.59 Å and 6 O at 2.37 to 2.64 Å. One Si lies 0.60 Å from a 7-fold site of Hf, with 3 O at 1.66 Å. A 3-fold site of O is empty, 1.39 Å from the O, 1.03 Å from the O and 4.75 Å from the Si.", "relaxation_is_a_rough_one_from_an_extended_curve_in": "HSE06, DD-r²SCAN, HISS and r²SCAN", "relaxation_energy_eV": {"HSE06": 2.12, "DD-r²SCAN": 2.13, "HISS": 2.26, "r²SCAN": 1.83}, "phonon_energy_meV": {"HSE06": 26, "DD-r²SCAN": 27, "HISS": 28, "r²SCAN": 25}, "Huang_Rhys_factor": {"HSE06": 74.0, "DD-r²SCAN": 73.0, "HISS": 75.0, "r²SCAN": 65.0}}], "electron_capture": {"reaction": "Si_Hf–O_i(-2) + e⁻ → Si_Hf–O_i(-3)", "centre": "repulsive", "energy_released_eV": {"HSE06": 0.28, "DD-r²SCAN": 0.71, "HISS": 0.46, "r²SCAN": -0.03}, "barrier_rests_on_an_extended_curve_in": "HSE06, DD-r²SCAN, HISS and r²SCAN", "Marcus's_barrier_eV": {"HSE06": 0.46, "DD-r²SCAN": 0.3, "HISS": 0.43, "r²SCAN": 0.55}, "absorbed_light_that_frees_the_carrier_eV": {"HSE06": 2.86, "DD-r²SCAN": 3.44, "HISS": 3.3, "r²SCAN": 2.39}, "direct_multiphonon_cross_section_at_300_K_cm²": {"HSE06": "under 1e-24", "DD-r²SCAN": "under 1e-24", "HISS": "under 1e-24", "r²SCAN": "under 1e-24"}, "in_HSE06": {"coupling_eV_per_u½Å": 0.028, "coupling_taken_at": "Si_Hf–O_i(-3)", "Sommerfeld_factor_at_300_K": 0.00016}}, "hole_capture": {"reaction": "Si_Hf–O_i(-3) + h⁺ → Si_Hf–O_i(-2)", "centre": "attractive", "energy_released_eV": {"HSE06": 5.44, "DD-r²SCAN": 5.87, "HISS": 6.12, "r²SCAN": 4.61}, "barrier_on_the_curves_eV": {"HSE06": "not found, as the level stops moving", "DD-r²SCAN": "not found, as the level stops moving", "HISS": "not found, as the level stops moving", "r²SCAN": "not found, as the level stops moving"}, "Marcus's_barrier_eV": {"HSE06": 1.02, "DD-r²SCAN": 1.22, "HISS": 1.25, "r²SCAN": 0.73}, "emitted_light_eV": {"HSE06": 2.86, "DD-r²SCAN": 3.14, "HISS": 3.28, "r²SCAN": 2.2}, "its_width_at_0_K_eV": {"HSE06": 0.45, "DD-r²SCAN": 0.45, "HISS": 0.46, "r²SCAN": 0.45}, "no_cross_section": "The curves give none."}, "agreement_between_methods": {"the_level_lies": {"in the gap's upper half": "HSE06, DD-r²SCAN and HISS", "outside the gap": "r²SCAN"}, "the_electron's_capture_is": {"not inverted": "HSE06, DD-r²SCAN, HISS and r²SCAN"}, "the_hole's_capture_is": {"inverted": "HSE06, DD-r²SCAN, HISS and r²SCAN"}, "range_of_λ_among_the_hybrids_as_percent_of_its_mean": 8}, "atoms_in_HSE06": {"orbital_that_takes_the_carrier": "By Löwdin's projections at x = 0.5 and one k-point, which can make like atoms differ, it has 50% on Si1 (mostly s) and 9% on O6 (mostly p), and 5% on the half of the atoms that is furthest from the defect.", "bonds_and_near_distances_that_change_most_Å_from_-2_to_-3": ["O6–Si1 1.681 → 2.627", "O6–Hf8 2.647 → 2.103", "O2–Hf4 2.229 → 2.588", "O6–Hf6 2.388 → 2.088", "Hf4–O9 2.499 → 2.211", "O6–Hf7 2.417 → 2.142"], "columns": "atom | place at x = 0, in Å from the defect's middle | move to x = 1, in Å | moments at x = 0 and 1, in μB | Bader charges likewise", "nearest_atoms": ["O1 | 0.46 -0.94 -2.23 | 0.03 -0.05 -0.12 | 0.00 0.00 | -1.34 -1.34", "O2 | -0.34 0.29 -0.29 | 0.06 -0.07 -0.16 | 0.00 0.00 | -1.38 -1.36", "Si1 | -0.19 1.14 3.63 | -0.01 -0.25 -0.20 | 0.00 0.55 | 3.28 2.51", "O3 | -1.40 2.11 3.14 | 0.03 -0.08 0.03 | 0.00 0.05 | -1.54 -1.54", "O4 | -0.84 -0.20 4.34 | -0.05 -0.16 -0.05 | 0.00 0.05 | -1.55 -1.54", "O5 | -0.09 0.46 2.11 | -0.32 -0.24 -0.18 | 0.00 0.05 | -1.52 -1.52", "O6 | 0.83 2.10 4.55 | 0.25 0.49 0.41 | 0.00 0.06 | -1.58 -1.37", "Hf1 | -1.34 -1.38 -1.40 | 0.02 0.00 -0.04 | 0.00 0.00 | 2.75 2.75", "Hf2 | 1.12 0.99 -1.85 | 0.00 -0.04 -0.02 | 0.00 0.00 | 2.76 2.74", "Hf3 | 0.90 -1.02 0.93 | -0.03 -0.03 -0.06 | 0.00 0.01 | 2.76 2.75", "Hf4 | -1.79 1.28 1.08 | -0.20 0.09 0.04 | 0.00 0.01 | 2.78 2.77", "Hf5 | 1.55 -1.08 -4.28 | -0.01 -0.03 0.00 | 0.00 0.00 | 2.76 2.76", "O7 | 0.63 0.71 -3.98 | 0.02 0.01 -0.03 | 0.00 0.00 | -1.34 -1.35", "O8 | 2.32 -0.03 -0.24 | 0.03 -0.01 -0.01 | 0.00 0.00 | -1.40 -1.41", "Hf6 | 2.56 3.54 3.75 | 0.00 0.01 0.08 | 0.00 0.01 | 2.77 2.76", "Hf7 | 2.15 1.36 6.44 | -0.01 0.10 0.00 | 0.00 0.01 | 2.76 2.75", "Hf8 | -0.11 4.09 6.03 | 0.10 -0.05 -0.01 | 0.00 0.01 | 2.74 2.76", "O9 | -3.62 2.58 2.19 | 0.06 -0.04 -0.04 | 0.00 0.00 | -1.41 -1.41"]}, "curves_in_HSE06": {"columns": "x | Q in u½Å | the cell's energy in eV above its own minimum, of Si_Hf–O_i(-2) | of Si_Hf–O_i(-3). Brackets mark a point that the curve leaves out, as one charge's electrons are changing their state there or before it, and a dash one that wasn't obtained.", "points": ["-0.38 | -2.36 | 2.665 | (3.329)", "-0.30 | -1.88 | 1.452 | (2.118)", "-0.21 | -1.35 | 0.630 | (1.297)", "-0.15 | -0.97 | 0.290 | (0.958)", "0.00 | 0.00 | 0.000 | (0.664)", "0.17 | 1.05 | 0.189 | (0.814)", "0.33 | 2.09 | 0.580 | (0.853)", "0.50 | 3.14 | 1.024 | 0.588", "0.67 | 4.19 | 1.463 | 0.293", "0.83 | 5.23 | 1.882 | 0.080", "1.00 | 6.28 | 2.296 | 0.000", "1.23 | 7.70 | 2.923 | 0.177", "1.41 | 8.84 | 3.580 | 0.627", "1.59 | 10.01 | 4.482 | 1.422", "1.78 | 11.18 | 5.716 | 2.618"]}, "host_crystal": {"primitive_cell_Å": ["5.1136 0.0000 -0.0068", "0.0000 5.1816 0.0000", "-0.8647 0.0000 5.2237"], "supercell_matrix": [[-1, 2, -1], [1, 2, 1], [2, -1, -1]], "nearest_image_Å": 12.4, "means_over_directions_in_r²SCAN": {"optical_permittivity": 4.55, "static_permittivity": 17.6, "mean_longitudinal_optical_phonon_meV": 83}, "masses_of_one_band_and_valley_in_HSE06": {"electron": {"density_of_states": 1.6, "harmonic_mean": 1.3}, "hole": {"density_of_states": 3.1, "harmonic_mean": 2.7}}}, "notes_on_the_results": {"notes_with_values_in_HSE06_unless_they_name_another_method": ["This Si_Hf–O_i(-2) lies 0.04 eV above the lowest that was found at that charge. The level between the two charges' lowest states is at 5.48 eV from the valence band's edge.", "Si_Hf–O_i(-3) is never the lowest charge (a negative U), by at least 0.12 eV: -2 and -4 are equal at 5.37 eV from the valence band's edge.", "When the lowest Si_Hf–O_i(-2) was given an electron, it relaxed to a state 0.51 eV above the lowest Si_Hf–O_i(-3).", "In HSE06, DD-r²SCAN, HISS and r²SCAN the level stops moving along the line before it reaches the valence band. An excited state, which an extended curve may follow, or other motions could still take it there, so this doesn't show that holes are captured slowly.", "In HSE06 the curves leave out one or more points at or between the minima, from where the energy or slope breaks from their trend, so barriers beyond that are less sure.", "In HSE06, DD-r²SCAN, HISS and r²SCAN an atom moves by over 0.6 Å, so one straight vibration describes the change only roughly.", "In r²SCAN the level lies outside the gap, so one of the two charges would give up its carrier to a band."]}, "run_times": ["HSE06 relaxation and search for lower electronic states in our DFT code, 4 runs (145 atoms): 28 to 50 s each on one H100.", "HSE06 in our DFT code: both charges' relaxations, the points of both curves, and the searches for lower electronic states (145 atoms): 293 s on one H100.", "HSE06 relaxation of the perfect supercell, and band edges in the primitive cell, in our DFT code (144 atoms): 19 s on one H200.", "HSE06 electron–phonon couplings with the band edges in our DFT code (145 atoms): 109 s on one H100.", "DD-r²SCAN in our DFT code: both charges' relaxations, the points of both curves, and the searches for lower electronic states (145 atoms): 314 s on one H100.", "DD-r²SCAN relaxation of the perfect supercell, and band edges in the primitive cell, in our DFT code (144 atoms): 17 s on one H200.", "HISS in our DFT code: both charges' relaxations, the points of both curves, and the searches for lower electronic states (145 atoms): 294 s on one H100.", "HISS relaxation of the perfect supercell, and band edges in the primitive cell, in our DFT code (144 atoms): 49 s on one H200.", "r²SCAN in our DFT code: both charges' relaxations, the points of both curves, and the searches for lower electronic states (145 atoms): 1,609 s on 32 vCPUs (AMD EPYC 9755).", "r²SCAN relaxation of the perfect supercell, and band edges in the primitive cell, in our DFT code (144 atoms): 20 s on 32 vCPUs (AMD EPYC)."]}